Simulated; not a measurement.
{"formula": "Co3Pd5", "space_group": "Cmmm", "property": "plasma frequency and Fermi velocity", "method": {"name": "r²SCAN", "program": "The DFT code and BoltzTraP2 26.3.1", "known_error": "In our tests on 28 metals, its plasma frequencies missed the measured ones by 13% in the median and were mostly too high, most of all in the magnets Fe and FeSn, at 1.7 and 2.6 times the measured."}, "notes": ["BoltzTraP2 interpolated the bands from 2025 irreducible k-points. The sums over the Fermi surface are at 300 K, without spin–orbit coupling. The plasma frequency is Drude's, unscreened. All electrons are taken to have one mean free path λ, which isn't calculated. Correlations that make electrons heavier are left out.", "These are the figures of the magnetic order that is given, and can change much with that order.", "The remaining notes are on the crystal's structure and ground state.", "r²SCAN puts the magnetic metals Cr, Fe and Co too low in energy beside many of their compounds, so one that has been made can seem unstable, most of all where that element is among its competing phases.", "r²SCAN can give a metal moments that are too large, or that the real one lacks, and can choose the wrong order."], "caution": "The crystal's structure or ground state is in some doubt; see the notes after the results.", "structure": {"cell": {"a": 7.645, "b": 7.791, "c": 3.689}, "sites": [["Co", "2a", 0, 0, 0], ["Co", "4j", 0, 0.2474, 0.5], ["Pd", "2b", 0.5, 0, 0], ["Pd", "4e", 0.25, 0.25, 0], ["Pd", "4h", 0.2375, 0, 0.5]], "relaxed_in": "r²SCAN", "starting_structure": "a guess, made by putting other elements into another crystal's structure, and relaxing or resizing it with learned potentials"}, "values": {"plasma_frequency_eV": 5.67, "rms_fermi_velocity_1e5_m_per_s": 5.2, "resistivity_times_mean_free_path_1e-16_ohm_m2": 10.6, "lowest_plasma_frequency_eV": 5.56, "highest_plasma_frequency_eV": 5.81, "resistivity_times_mean_free_path_along_best_axis_1e-16_ohm_m2": 9.55, "resistivity_times_mean_free_path_along_worst_axis_1e-16_ohm_m2": 11.3, "spin_polarisation_of_current_percent": 57}, "ground_state": {"method": "r²SCAN", "program": "dft", "energy_above_hull_meV_per_atom": 46, "magnetic_order": "ferromagnetic"}, "notes_on_the_results": {"notes": ["The plasma frequency is 5.81 eV along c, 5.65 along b and 5.56 along a, with a root mean square of 5.67.", "The resistivity times λ is 9.55 × 10⁻¹⁶ Ω m² along c, 11.0 along b and 11.3 along a, with a harmonic mean of 10.6.", "The mean plasma frequency is 5.03 eV for the majority spin and 2.63 eV for the minority spin, which add in squares. In these sums the two spins have 0.13 and 0.50 states per eV and atom, with root-mean-square velocities of 10.2 and 2.70 × 10⁵ m/s. With one relaxation time, the current's spin polarisation is 57%, in favour of the majority spin.", "The remaining notes are on the crystal's structure and ground state.", "Another structure of this formula, one from Alexandria in space group P4/mmm, lies 23 meV per atom below the crystal."]}, "run_times": {"this_property": ["r²SCAN single point with band energies, 12 runs (8 atoms, 800 k-points, spin-polarised): from 22 s (bands at 124 k-points) to 39 s (bands at 320 k-points) on 16 vCPUs, summing to 6.0 min.", "BoltzTraP2, band interpolation and Boltzmann transport, 4 runs (8 atoms): from 28 s (15 bands, 765 irreducible k-points) to 42 s (15 bands, 301 irreducible k-points) on 4 vCPUs (AMD EPYC), summing to 2.5 min.", "Together these used 1.8 vCPU-hours."]}}